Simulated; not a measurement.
{"formula": "Ge8Se7S", "space_group": "P-1", "property": "point defect", "of": {"defect": "Gd on Ge's site", "site": ["Ge", "2i", 0.3332, 0.7267, 0.6297]}, "method": {"name": "HSE06 supercell at one k-point, with the atoms relaxed from where r²SCAN+rVV10 left them after a search in PBEsol, and corrected for its size, with r²SCAN+rVV10's changes of energy in a larger supercell of 192 atoms, with the 4f electrons of Gd held in the core, as many as Gd³⁺ has", "program": "VASP 6.6.1, with our DFT code for the band gap and the permittivities, and pydefect 0.10.1 for the correction", "known_error": "This sort of defect wasn't checked systematically, but donors' levels deeper than 0.1 eV were 0.3 eV from measured ones on average, and anion vacancies' 0.5 eV; any level at which the 4f shell of Gd gains or loses an electron is missing, and so is any charge that needs one; those tests had no larger supercell and no relaxation in the hybrid."}, "notes": ["Only the nearest neighbours are listed, so longer bonds may be left out. An element's sites are numbered in the order in which the structure lists them.", "A shallow level's depth isn't the hybrid's own, since the model takes its mass and permittivity from the study in r²SCAN."], "caution": "Some of these results are doubtful; see the notes after them.", "values": {"host_band_gap_eV": 1.43, "stable_charges": [1, 0], "transition_levels": [{"charges": "+1/0", "above_valence_band_eV": 1.42, "below_conduction_band_eV": 0.01, "kind": "shallow donor"}]}, "structure": {"cell": {"a": 8.805, "b": 8.805, "c": 11.539, "alpha": 73.81, "beta": 73.65, "gamma": 62.17}, "sites": [["Ge", "2i", 0.088, 0.2162, 0.1227], ["Ge", "2i", 0.0898, 0.4721, 0.6256], ["Ge", "2i", 0.1533, 0.0244, 0.8768], ["Ge", "2i", 0.1587, 0.7781, 0.3762], ["Ge", "2i", 0.3332, 0.7267, 0.6297], ["Ge", "2i", 0.3495, 0.4641, 0.1214], ["Ge", "2i", 0.4004, 0.2845, 0.8785], ["Ge", "2i", 0.409, 0.0274, 0.3754], ["Se", "2i", 0.0305, 0.5211, 0.1459], ["Se", "2i", 0.1023, 0.0964, 0.3512], ["Se", "2i", 0.1471, 0.1537, 0.6481], ["Se", "2i", 0.2808, 0.7701, 0.1469], ["Se", "2i", 0.358, 0.3437, 0.3496], ["Se", "2i", 0.3936, 0.4076, 0.6505], ["Se", "2i", 0.4698, 0.9778, 0.8529], ["S", "2i", 0.2156, 0.7361, 0.8467]], "relaxed_in": "r²SCAN+rVV10", "starting_structure": "an ordered model of a disordered alloy, made by putting other elements into a structure from the Materials Project or the Crystallography Open Database and relaxing it with the learned potential PET-OMat"}, "ground_state": {"method": "r²SCAN+rVV10", "program": "our DFT code", "energy_above_hull_meV_per_atom": 30, "magnetic_order": "none"}, "notes_on_the_results": {"notes": ["Charges from +1 to −1 were calculated, in a supercell of 96 atoms whose images lie 12.4 Å apart. There, at one mean-value k-point, away from Γ, VASP relaxed 33 defect structures with PBEsol, and then, with r²SCAN+rVV10, the best at each charge that the defect held. A relaxation stops, often at its first step in the second functional, once it is predicted to gain under 4 meV more in the first or 8 meV in the second, and that gain is counted. One that runs out of steps may have up to 50 meV left. The size correction (after Kumagai and Oba) uses a static permittivity of 17 to 22 by axis. Each of three sites of Ge had its own search through the charges. The numbers here are for the site Ge5, on which the defect costs least in r²SCAN+rVV10, to within 0.05 eV, at a charge of +1. Of the eight sites that Ge has, only three were calculated.", "VASP then relaxed the perfect cell and two of the defect's structures in HSE06, on the same lattice but without dispersion forces. The perfect cell's atoms moved by up to 0.02 Å, which gained 0.04 eV, and the defect's structures were given the same moves beforehand. The valence-band top is the perfect cell's highest level, moved by r²SCAN's step from its k-point to the true top. The gap of 1.43 eV is HSE06's by our DFT code on r²SCAN's structure, plus the 0.02 eV by which relaxing widened it at the cell's k-point.", "With r²SCAN+rVV10, VASP also relaxed the states that are stable or nearly so in a larger supercell, of 192 atoms whose images lie 16.4 Å apart, and corrected them likewise. That changed their energies by −0.01 eV at +1. HSE06 wasn't run in that cell, and its energies at those charges are given the same changes.", "As the Fermi level rises through the gap, the defect's charge goes from +1 to 0. (+1/0) is shallow: no deeper state of its electron was found, and a hydrogen-like model with a calculated band mass of 0.27 free-electron masses binds it by roughly 0.01 eV. No negative state was found to be stable in the gap.", "Counting from the valence-band top, the study from r²SCAN+rVV10's energies, in HSE06's gap of 1.41 eV on r²SCAN's structure, has (+1/0) shallow, about 0.01 eV from the conduction-band bottom by a hydrogen-like model.", "At a charge of +1, it has 1 S at 2.76 Å, 5 Se at 2.88 to 3.26 Å and 2 Ge at 3.16 Å, where Ge had 1 S at 2.42 Å and 2 Se at 2.55 Å, and lies 0.6 Å off the site.", "In HSE06 some of the charge is in a band at a charge of 0, so that state is left out.", "The defect's own relaxation in HSE06 gained 0.02 eV at +1.", "The 4f electrons of Gd are held in the core, so any band edge, level or trapping that they would bring is left out. At a charge of −1 the extra electrons spread widely from each of the search's usual starting structures that settled in PBEsol, whose conduction band lies too low. So four distorted starting structures were relaxed again at a k-point where that band lies 0.17 eV higher. None gave a settled structure with those electrons localised in the gap. A DX centre isn't ruled out.", "The levels on the other sites are only for information, and are from r²SCAN+rVV10's energies in the first supercell, counted from HSE06's valence-band top. On Ge6 it costs 0.09 eV more in mid-gap, and has (+1/0) shallow, about 0.01 eV from the conduction-band bottom by a hydrogen-like model. On Ge2 it costs 0.09 eV more in mid-gap, and has (+1/0) shallow, about 0.01 eV from the conduction-band bottom by a hydrogen-like model.", "These further numbers aren't settled. A state at a charge of 0 isn't counted, since some of the charge is in a band. If it is counted, then by HSE06's own states, at +1 and 0, (+1/0) lies 0.05 eV below the conduction-band bottom. The energy of so spread an electron depends on the cell. At its one k-point, the perfect crystal's lowest empty level lies 0.11 eV above the conduction-band bottom, and the electron gains up to 0.06 eV by exchange with itself.", "The remaining notes are on the crystal's structure and ground state.", "At its size, the gap in r²SCAN+rVV10 is typically 20 to 40% too narrow, by our tests, and can be under half the real one."]}, "run_times": {"this_property": ["Our DFT code, r²SCAN single point, 2 runs (32 atoms): 56 s (18 k-points) and 95 s (60 k-points) on 4 vCPUs (Intel Xeon).", "Our DFT code, r²SCAN single point with band energies (32 atoms, 18 k-points, bands at 68 k-points): 4 s on one H100 GPU.", "Our DFT code, r²SCAN single point with band energies, 2 runs (32 atoms): 54 s (32 k-points, bands at 4 k-points) and 77 s (18 k-points, bands at 52 k-points) on 4 vCPUs (Intel Xeon 6975P-C).", "Our DFT code, HSE06 single point with band energies (32 atoms, 12 k-points, bands at 9 k-points): 14 min on 32 vCPUs (Intel Xeon).", "Our DFT code, r²SCAN DFPT Γ-point phonons, permittivity and Born charges with their ground state (32 atoms, 48 k-points, 100-point k-mesh for the density and further k-points of its own for the field's response): 9.6 min on 32 vCPUs (AMD EPYC).", "pydefect, finite-size charge corrections, 32 runs: 1 to 3 s each on 4 vCPUs, summing to 63 s.", "Its runs, timed or not, include those on the perfect crystal, and the semilocal search for the defect's structures."]}}